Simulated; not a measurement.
{"material": "amorphous SiO₂/largely crystalline HfO₂ with an oxide layer of 75% B and 25% Ag", "family": "dipole layers between amorphous silica and largely crystalline hafnia", "design": {"dopant": "Ag", "codopant": "B", "share": 75}, "added_cations_1e14_per_cm2": {"Ag": 1.81, "B": 5.44}, "method": "Learned potentials made this structure. NEP89 quenched the two films, and PET-MAD relaxed them, and then, with every mass set to 25 u, melted the middle of the stack at 5000 K, held it at 3200 K for 4.5 ps, cooled it to 1400 K in 9 ps and then to 100 K, and relaxed it. r²SCAN at 500 eV (PAW, Γ point, dipole correction) then relaxed it for up to 12 steps, towards 0.12 eV/Å. Atoms tagged 0 stayed where the potentials put them, and those tagged 2 moved as one body. The undoped stacks' and crystalline oxides' values were calculated beforehand in the DFT code, with the same PAW files. A threshold shift is the vacuum step of a blank, which is the same stack with a layer of HfO₂, less this stack's.", "check_against_measurements": "This method missed its check: for six elements, differences between mean shifts were 0.32 V off, where 0.25 was allowed and predicting no change gives 0.44. That supports a large change's direction, and not its size. The other quantities are unchecked. No measured shift was compared for Ag. No measured shift was compared for B.", "limits": "There is no silicon channel, gate metal or fixed charge, and the layer was put at the interface by hand. The potentials have no explicit long-range electrostatics. PET-MAD's energies favour large dipoles more than r²SCAN's do, so it probably exaggerates differences between layers. The slab's free faces can set its gap. The melt's height is fixed by an assumed volume for each oxide, which the added thickness mostly repeats.", "note": "This is one small glass. Its step scatters from glass to glass by 0.6 to 1.2 V, depending on the layer, so only the mean of many is a prediction. A state's shares are as the DFT code divides it among the atoms, and another division would give other shares.", "zero_of_the_shifts": "The blank only adds HfO₂ to HfO₂, which should shift nothing, yet its vacuum step lies 0.26 ± 0.05 V from that of the stack with no layer, for an unknown cause. So the zero of these shifts is unsure by about that much, and those from the blank were mostly more negative than the measured ones.", "threshold_shift_of_all_cells_V": {"mean": -0.613, "standard_error": 0.095, "cells": 127, "mean_from_the_stack_with_no_layer": -0.352}, "r2SCAN": {"vacuum_step_hafnia_less_silica_eV": -0.485, "slab_gap_eV": 3.881, "highest_filled_state_shares": {"O": 0.95, "Si": 0.0, "Hf": 0.04, "B": 0.0, "Ag": 0.01}, "lowest_empty_state_shares": {"O": 0.5, "Si": 0.03, "Hf": 0.21, "B": 0.02, "Ag": 0.24}, "threshold_shift_V": -1.443, "largest_force_left_eV_per_angstrom": 0.133, "dopants": {"Ag": {"effective_coordination_number": 3.2, "oxygen_bond_angstrom": 2.265, "share_of_its_oxygens_on_Si": 0.43, "share_of_its_oxygens_on_Hf": 0.71}, "B": {"effective_coordination_number": 2.99, "oxygen_bond_angstrom": 1.372, "share_of_its_oxygens_on_Si": 0.13, "share_of_its_oxygens_on_Hf": 0.73}}, "Si_O_Si_bridges": 45, "oxygens_on_one_Si": 6, "O_O_bonds": 0}, "structure_from_the_learned_potentials": {"cell_angstrom": [10.5, 10.5, 29.0], "elements": "O O O O Si O O Si Si Si O O Si O O O O Si Si O O O O O Si Si O Si O O O O O Si Si Si O Si Si Si Si O O O O O O Si O O O O O O O O O O Si Si Si O O Si O O Si O O O Si O O O O O Hf O O Hf O O O O Hf O O O O O O O Hf O Hf O Hf O O Hf O O Hf Hf Hf Hf O Hf Hf O O Hf O O Hf O O O O O O Hf Hf O Hf O O O O O Hf Hf Hf O O Hf O Hf O O Hf O O O B O B O O B O O O Ag B B Ag O B O O O", "tags": "101101000001100010010001011001010111111110001101100101011110111010010001211112222122122111112211122211121112211212122121211121121212222212211222111111111111111111", "positions_angstrom": [[2.638, 7.016, 10.21], [8.428, 9.501, 7.589], [1.264, 2.628, 9.756], [0.391, 6.255, 13.306], [6.46, 1.243, 6.113], [7.222, 6.556, 11.927], [7.334, 5.438, 5.83], [0.918, 10.482, 6.627], [5.293, 10.36, 8.357], [8.407, 6.592, 6.288], [3.147, 2.494, 6.196], [9.093, 4.685, 12.218], [6.628, 7.881, 11.194], [2.041, 4.934, 6.166], [6.105, 4.55, 8.079], [6.341, 0.931, 7.705], [5.306, 10.429, 9.943], [0.314, 2.493, 8.44], [7.405, 8.448, 8.285], [1.696, 9.963, 10.515], [0.814, 1.424, 7.349], [8.409, 8.034, 5.458], [5.873, 8.886, 7.896], [4.587, 5.148, 10.298], [0.693, 5.272, 7.034], [5.351, 10.344, 11.549], [7.714, 3.129, 17.42], [3.574, 0.929, 6.241], [9.287, 2.164, 8.833], [5.363, 2.759, 9.847], [3.861, 0.274, 7.717], [3.892, 9.944, 12.033], [2.281, 0.068, 5.729], [0.542, 9.475, 9.456], [3.65, 5.846, 14.055], [0.136, 5.124, 12.194], [5.057, 6.52, 18.797], [1.124, 6.68, 9.767], [9.131, 1.287, 10.193], [7.568, 5.061, 12.492], [2.34, 10.386, 11.963], [7.872, 6.982, 7.78], [10.147, 10.115, 5.678], [5.003, 0.852, 5.443], [6.464, 9.273, 12.062], [0.185, 7.975, 9.88], [0.218, 3.897, 7.698], [6.383, 2.439, 11.063], [2.23, 1.54, 11.928], [9.927, 5.966, 6.263], [1.153, 6.205, 8.261], [5.092, 7.579, 10.789], [7.592, 0.254, 5.452], [1.829, 9.918, 13.395], [3.555, 4.084, 8.206], [7.606, 1.488, 10.62], [3.543, 6.065, 12.45], [6.723, 3.84, 11.787], [1.016, 2.458, 11.362], [6.264, 4.364, 6.448], [3.947, 6.466, 10.956], [9.708, 10.334, 9.802], [0.448, 5.572, 10.688], [4.898, 4.13, 9.12], [10.039, 1.791, 11.452], [6.743, 2.852, 5.998], [3.355, 4.049, 6.581], [1.041, 3.764, 12.321], [0.94, 9.397, 7.831], [4.732, 4.597, 5.892], [8.635, 9.6, 5.98], [7.495, 8.316, 9.901], [4.334, 9.529, 21.742], [0.813, 3.244, 17.381], [9.592, 7.171, 16.124], [6.617, 1.092, 15.082], [7.288, 2.54, 19.38], [7.103, 0.782, 23.502], [1.805, 9.527, 21.536], [0.563, 2.529, 23.124], [7.103, 7.785, 23.513], [5.681, 3.877, 19.662], [7.103, 4.278, 23.508], [4.66, 4.283, 23.55], [3.786, 9.617, 18.958], [4.66, 7.777, 23.553], [4.339, 2.531, 21.737], [8.23, 4.283, 19.899], [3.643, 3.088, 17.34], [8.123, 9.759, 14.734], [3.015, 4.338, 19.868], [5.669, 1.745, 18.286], [5.808, 2.53, 23.13], [9.582, 9.528, 21.745], [2.282, 10.38, 15.356], [3.121, 4.337, 14.415], [5.478, 2.142, 16.267], [4.661, 0.782, 23.553], [7.054, 6.038, 21.553], [5.807, 9.529, 23.134], [9.453, 4.741, 17.037], [3.029, 7.938, 19.84], [9.267, 9.243, 16.262], [0.558, 6.03, 23.126], [4.046, 2.73, 19.247], [9.241, 6.813, 18.109], [7.372, 8.255, 17.082], [3.22, 7.779, 22.022], [5.803, 6.03, 23.134], [8.17, 0.8, 19.901], [3.753, 1.556, 15.288], [8.467, 7.781, 22.035], [8.295, 0.167, 17.364], [7.053, 9.531, 21.549], [6.625, 5.704, 19.597], [4.337, 6.031, 21.734], [9.915, 4.283, 23.555], [0.743, 9.004, 15.611], [1.856, 7.783, 23.5], [5.04, 7.575, 16.672], [9.583, 6.033, 21.741], [2.3, 6.137, 19.314], [7.686, 9.514, 18.976], [3.417, 0.885, 19.819], [3.223, 4.281, 22.018], [5.915, 9.415, 15.592], [3.068, 9.906, 17.169], [1.81, 2.532, 21.536], [7.963, 7.452, 19.697], [1.856, 4.276, 23.493], [2.328, 3.105, 15.863], [3.225, 0.78, 22.019], [8.471, 4.282, 22.033], [9.916, 0.781, 23.553], [9.586, 2.533, 21.741], [0.562, 9.527, 23.126], [3.149, 6.347, 17.49], [8.473, 0.781, 22.03], [1.856, 0.777, 23.49], [5.71, 9.493, 18.861], [0.854, 6.936, 15.08], [1.807, 6.036, 21.54], [9.914, 7.778, 23.557], [7.058, 2.535, 21.547], [8.161, 4.389, 17.362], [5.236, 5.924, 14.385], [6.92, 10.267, 15.103], [7.477, 5.534, 17.715], [1.011, 4.999, 15.913], [6.135, 8.384, 16.475], [5.607, 1.397, 12.079], [2.8, 7.002, 14.764], [5.777, 3.936, 15.57], [4.033, 2.738, 13.092], [6.104, 4.924, 14.715], [0.244, 4.331, 16.838], [9.863, 1.585, 17.402], [1.195, 1.468, 15.533], [4.439, 6.782, 17.603], [7.328, 4.938, 14.087], [9.626, 8.749, 18.279], [0.454, 6.156, 18.768]]}, "structure_after_r2SCAN": {"cell_angstrom": [10.5, 10.5, 29.0], "elements": "O O O O Si O O Si Si Si O O Si O O O O Si Si O O O O O Si Si O Si O O O O O Si Si Si O Si Si Si Si O O O O O O Si O O O O O O O O O O Si Si Si O O Si O O Si O O O Si O O O O O Hf O O Hf O O O O Hf O O O O O O O Hf O Hf O Hf O O Hf O O Hf Hf Hf Hf O Hf Hf O O Hf O O Hf O O O O O O Hf Hf O Hf O O O O O Hf Hf Hf O O Hf O Hf O O Hf O O O B O B O O B O O O Ag B B Ag O B O O O", "tags": "101101000001100010010001011001010111111110001101100101011110111010010001211112222122122111112211122211121112211212122121211121121212222212211222111111111111111111", "positions_angstrom": [[2.65, 7.068, 10.13], [8.428, 9.501, 7.589], [1.23, 2.619, 9.781], [0.338, 6.125, 13.497], [6.46, 1.243, 6.113], [7.207, 6.573, 11.945], [7.334, 5.438, 5.83], [0.918, 10.482, 6.627], [5.293, 10.36, 8.357], [8.407, 6.592, 6.288], [3.147, 2.494, 6.196], [9.068, 4.725, 12.198], [6.578, 7.889, 11.233], [2.041, 4.934, 6.166], [6.105, 4.55, 8.079], [6.341, 0.931, 7.705], [5.263, 10.42, 9.942], [0.314, 2.493, 8.44], [7.405, 8.448, 8.285], [1.694, 9.947, 10.457], [0.814, 1.424, 7.349], [8.409, 8.034, 5.458], [5.873, 8.886, 7.896], [4.631, 5.207, 10.245], [0.693, 5.272, 7.034], [5.314, 10.364, 11.553], [7.105, 2.85, 17.29], [3.574, 0.929, 6.241], [9.287, 2.164, 8.833], [5.307, 2.745, 9.835], [3.861, 0.274, 7.717], [3.852, 10.0, 12.058], [2.281, 0.068, 5.729], [0.515, 9.459, 9.44], [3.414, 5.684, 13.932], [0.124, 5.123, 12.277], [4.24, 6.029, 18.558], [1.122, 6.686, 9.775], [9.09, 1.264, 10.17], [7.537, 5.059, 12.461], [2.277, 10.337, 11.932], [7.872, 6.982, 7.78], [10.147, 10.115, 5.678], [5.003, 0.852, 5.443], [6.442, 9.31, 12.056], [0.147, 7.96, 9.856], [0.218, 3.897, 7.698], [6.36, 2.434, 11.029], [2.122, 1.483, 11.962], [9.927, 5.966, 6.263], [1.153, 6.205, 8.261], [5.012, 7.58, 10.972], [7.592, 0.254, 5.452], [1.684, 9.753, 13.282], [3.555, 4.084, 8.206], [7.552, 1.459, 10.55], [3.303, 5.86, 12.319], [6.739, 3.852, 11.68], [0.939, 2.426, 11.382], [6.264, 4.364, 6.448], [3.883, 6.441, 10.944], [9.679, 10.314, 9.782], [0.528, 5.628, 10.802], [4.898, 4.13, 9.12], [9.964, 1.762, 11.446], [6.743, 2.852, 5.998], [3.355, 4.049, 6.581], [0.954, 3.712, 12.352], [0.94, 9.397, 7.831], [4.732, 4.597, 5.892], [8.635, 9.6, 5.98], [7.419, 8.293, 9.903], [3.678, 9.28, 21.598], [0.368, 2.89, 17.336], [9.313, 6.903, 16.089], [6.173, 0.748, 15.094], [6.685, 2.284, 19.284], [6.446, 0.534, 23.357], [1.149, 9.278, 21.391], [-0.094, 2.28, 22.98], [6.446, 7.536, 23.369], [5.085, 3.643, 19.547], [6.446, 4.029, 23.364], [4.003, 4.034, 23.406], [3.311, 9.378, 18.892], [4.003, 7.528, 23.408], [3.682, 2.282, 21.592], [7.591, 4.07, 19.752], [3.249, 3.0, 17.192], [7.762, 9.489, 14.686], [2.398, 4.065, 19.724], [5.119, 1.461, 18.204], [5.151, 2.281, 22.986], [8.925, 9.28, 21.6], [1.959, 10.188, 15.255], [2.825, 4.226, 14.4], [5.139, 1.972, 16.188], [4.004, 0.533, 23.408], [6.398, 5.789, 21.408], [5.15, 9.28, 22.989], [8.96, 4.367, 16.965], [2.486, 7.698, 19.723], [8.936, 8.945, 16.174], [-0.099, 5.781, 22.982], [3.471, 2.494, 19.104], [8.74, 6.504, 17.986], [6.94, 7.942, 16.946], [2.563, 7.531, 21.877], [5.146, 5.782, 22.989], [7.566, 0.549, 19.763], [3.401, 1.363, 15.226], [7.81, 7.532, 21.891], [7.904, -0.132, 17.259], [6.396, 9.282, 21.404], [5.998, 5.479, 19.415], [3.68, 5.783, 21.589], [9.259, 4.034, 23.411], [0.453, 8.769, 15.569], [1.2, 7.534, 23.355], [4.61, 7.232, 16.54], [8.926, 5.784, 21.596], [1.808, 5.894, 19.185], [7.201, 9.234, 18.834], [2.847, 0.65, 19.688], [2.566, 4.032, 21.874], [5.516, 9.019, 15.382], [2.681, 9.694, 17.091], [1.153, 2.283, 21.391], [7.362, 7.165, 19.553], [1.2, 4.028, 23.348], [1.92, 2.9, 15.732], [2.568, 0.531, 21.875], [7.814, 4.033, 21.889], [9.26, 0.532, 23.409], [8.929, 2.284, 21.597], [-0.095, 9.278, 22.981], [2.393, 6.411, 17.199], [7.817, 0.532, 21.886], [1.2, 0.529, 23.345], [5.218, 9.155, 18.715], [0.811, 6.694, 15.348], [1.15, 5.787, 21.396], [9.257, 7.529, 23.413], [6.402, 2.287, 21.402], [7.637, 4.089, 17.239], [5.022, 5.724, 14.194], [6.523, 9.932, 15.028], [6.957, 5.247, 17.568], [0.577, 4.651, 15.904], [5.71, 8.037, 16.315], [5.591, 1.417, 12.066], [2.645, 6.903, 14.617], [5.525, 3.65, 15.235], [3.94, 2.606, 13.156], [5.898, 4.732, 14.521], [-0.225, 3.97, 16.797], [9.459, 1.262, 17.386], [0.837, 1.252, 15.37], [3.782, 6.56, 17.368], [7.18, 4.855, 14.027], [9.132, 8.433, 18.218], [-0.03, 5.856, 18.63]]}, "run_times": ["melt and quench of 2 cells with the learned potential PET-MAD, 64 runs (162 atoms): 2,825 to 5,617 s each on 4 vCPUs (AMD EPYC, Intel Xeon).", "r²SCAN relaxation, 127 runs (162 atoms): 125 to 1,172 s each on 16 vCPUs (AMD EPYC, Intel Xeon).", "HSE06 single point, 4 runs (162 atoms): 470 to 717 s each on 16 vCPUs (AMD EPYC, Intel Xeon)."]}